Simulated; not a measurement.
{"formula": "ZnTe", "space_group": "P6_3mc", "property": "point defect", "of": {"defect": "Co on Zn's site", "site": ["Zn", "2b", "1/3", "2/3", 0.1248]}, "method": {"name": "HSE06 supercell at one k-point, with the atoms held where r²SCAN+rVV10 left them after a search in PBEsol, and corrected for its size", "program": "VASP 6.6.1, with our DFT code for the band gap and the permittivities, and pydefect 0.10.1 for the correction", "known_error": "Twelve levels of V to Ni in five semiconductors, none an oxide or halide, lay 0.2 eV too near the valence band on average and up to 0.75."}, "notes": ["Charges from +3 to −3 were calculated, in a supercell of 112 atoms whose images lie 11.4 Å apart. There, at one mean-value k-point, away from Γ, VASP relaxed 39 defect structures with PBEsol, and then, with r²SCAN+rVV10, the best at each charge that the defect held. A relaxation stops, often at its first step in the second functional, once it is predicted to gain under 4 meV more in the first or 8 meV in the second, and that gain is counted. One that runs out of steps may have up to 50 meV left. The size correction (after Kumagai and Oba) uses a static permittivity of 10.2 to 10.3 by axis. Of three sites it is on the one that is lowest at a charge of +1, by 0.02 and 0.03 eV in PBEsol. Its other charges were started only there, and on another site its levels may differ. Of the four sites that Zn has, only three were calculated.", "Only the nearest neighbours are listed, so longer bonds may be left out.", "The remaining notes are on the crystal's structure and ground state.", "A crystal with this formula and space group has been made, but this one began from another, predicted structure, and needn't have the same arrangement of atoms.", "The gap in r²SCAN+rVV10 is typically 20 to 30% too narrow, by our tests.", "With spin–orbit coupling a gap in r²SCAN+rVV10 is usually too narrow, so it needn't be nearer the real one than the gap without."], "caution": "Some of these results are doubtful; see the notes after them.", "values": {"host_band_gap_eV": 2.33, "stable_charges": [0, -1], "further_charges_may_be_stable": true, "transition_levels": [{"charges": "0/-1", "above_valence_band_eV": 1.55, "below_conduction_band_eV": 0.78}]}, "structure": {"cell": {"a": 4.297, "c": 28.127}, "sites": [["Zn", "2a", 0, 0, 0], ["Zn", "2b", "1/3", "2/3", 0.1248], ["Zn", "2b", "1/3", "2/3", 0.3752], ["Zn", "2b", "1/3", "2/3", 0.7499], ["Te", "2a", 0, 0, 0.0936], ["Te", "2b", "1/3", "2/3", 0.2184], ["Te", "2b", "1/3", "2/3", 0.4687], ["Te", "2b", "1/3", "2/3", 0.8438]], "relaxed_in": "r²SCAN+rVV10", "starting_structure": "a guess, made by putting other elements into another crystal's structure, and relaxing or resizing it with learned potentials"}, "ground_state": {"method": "r²SCAN+rVV10", "program": "our DFT code", "energy_above_hull_meV_per_atom": 0, "magnetic_order": "none"}, "notes_on_the_results": {"notes": ["VASP then ran HSE06 on four of the defect's structures and on the perfect cell, with the atoms held. Those are the states that were stable in r²SCAN or might become so, with any other spin that lay lowest in PBEsol but that neither of the two could hold, and the hybrid hasn't tested any other charge. The valence-band top is the perfect cell's highest level, moved by r²SCAN's step from its k-point to the true top, and the gap of 2.3 eV is HSE06's by our DFT code. These values leave out spin–orbit coupling, which narrows the ground state's gap by 0.27 eV.", "As the Fermi level rises through the gap, the defect's charge goes from 0 to −1. (0/−1) lies 1.55 eV above the valence-band top and 0.78 eV below the conduction-band bottom. No positive state was found to be stable in the gap.", "Counting from the valence-band top, the study from r²SCAN+rVV10's energies, in the same gap, has (0/−1) at 1.39 eV.", "At a charge of 0, with three unpaired electrons and 93% of the atoms' spin on one Co, it has 4 Te at 2.59 Å, where Zn had 4 Te at 2.63 Å. At a charge of −1, with two unpaired electrons and 98% of the atoms' spin on one Co, it has 4 Te at 2.55 to 2.59 Å, where Zn had 4 Te at 2.63 Å.", "In HSE06 some of the charge is in a band at a charge of +3, so that state is left out.", "At a charge of −3 the run of a structure that isn't among the stable ones in r²SCAN didn't finish soundly, and is left out.", "Where Co has a partly filled d or f shell, its levels are less sure, since its structures and spins come from semilocal functionals, and a hybrid too can misplace such a shell. At a charge of −3 a state with two unpaired electrons lay lowest in PBEsol, but had some of its charge in a band. So the one that was kept, with no unpaired electrons, may be an excited state, and that charge more stable than it seems.", "Another form of this crystal is 1 meV per atom lower, so this one may be unstable to a distortion that this supercell can't hold."]}, "run_times": {"this_property": ["Our DFT code, r²SCAN single point, 2 runs (16 atoms): 14 s (27 k-points) and 42 s (162 k-points) on 4 vCPUs (AMD EPYC).", "Our DFT code, r²SCAN single point with band energies (16 atoms, 27 k-points, bands at 32 k-points): 18 s on 16 vCPUs (AMD EPYC).", "Our DFT code, r²SCAN single point with band energies (16 atoms, 27 k-points, bands at 3 k-points): 12 s on 4 vCPUs (AMD EPYC).", "Our DFT code, HSE06 single point with band energies (16 atoms, 27 k-points, bands at 1 k-point): 2.3 min on 16 vCPUs (Intel Xeon).", "Our DFT code, r²SCAN single point with band energies (16 atoms, 49 k-points, bands at 4 k-points): 15 s on 4 vCPUs (Intel Xeon).", "Our DFT code, r²SCAN DFPT Γ-point phonons, permittivity and Born charges with their ground state (16 atoms, 49 k-points, 200-point k-mesh for the density and further k-points of its own for the field's response): 2.6 min on 16 vCPUs (Intel Xeon).", "pydefect, finite-size charge corrections, 44 runs: 2 to 4 s each on 4 vCPUs, summing to 1.9 min.", "Its runs, timed or not, include those on the perfect crystal, and the semilocal search for the defect's structures."]}}